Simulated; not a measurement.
{"formula": "Na2Mg2F7", "space_group": "Fd-3m", "property": "optical response and colour of a metal", "method": {"name": "r²SCAN", "program": "dft", "known_error": "In our tests on 21 metals, its reflectance near 633 nm missed the measured one by 4 percentage points in the median, but by 19 to 28 in copper, TiN and AuAl₂, and in an earlier test by 38 in VN."}, "notes": ["The spectrum is that of independent particles, without local fields or spin–orbit coupling. The free electrons' damping isn't calculated, but taken as 0.1 eV. The transitions between bands are smeared by 0.1 eV, and their lifetimes, which would smooth peaks and dips, are left out.", "A reflectance is a flat surface's at normal incidence, and the colour is that of its mirror reflection in daylight. They and ε are means over polarisations. The film is free-standing and has that mean ε, and the sunlight is AM1.5G. The sphere is far smaller than the wavelength, and a value for a range is a mean over photon energy.", "These are the figures of the magnetic order that is given, and can change much with that order. The plasma energy and colour can be far off if the moments are false.", "The lowest plasmon is taken as the first energy at which ε₁ rises through zero with an ε₂ under 2, or under 5 if that zero is sharp. The strongest peak of energy loss can lie far higher.", "The remaining notes are on the crystal's structure and ground state.", "r²SCAN can give a metal moments that are too large, or that the real one lacks, and can choose the wrong order."], "caution": "The crystal's structure or ground state is in some doubt; see the notes after the results.", "structure": {"origin_choice": 2, "cell": {"a": 10.258}, "sites": [["Na", "16c", 0, 0, 0], ["Mg", "16d", 0.5, 0.5, 0.5], ["F", "8a", 0.125, 0.125, 0.125], ["F", "48f", 0.4266, 0.125, 0.125]], "relaxed_in": "r²SCAN", "starting_structure": "a calculated one from the Alexandria database"}, "values": {"unscreened_plasma_energy_of_free_electrons_eV": 0.66, "lowest_plasmon_eV": 1.27, "interband_onset_eV": null, "width_of_clear_window_above_plasmon_eV": 13.83, "reflectance_percent": {"450 nm": 1, "550 nm": 0, "633 nm": 0, "650 nm": 0}, "permittivity_at_633_nm": {"ε1": 1.0, "ε2": 0.15}, "interband_ε2": {"0.5 eV": 7.3, "0.75 eV": 1.6, "1 eV": 0.62, "1.25 eV": 0.56, "1.5 eV": 0.27, "2 eV": 0.15, "3 eV": 0.0, "5 eV": 0.0}, "colour_CIELAB": {"L*": 2, "a*": 3, "b*": -7, "C*": 7}, "sunlight_absorbed_by_an_opaque_piece_percent": 84, "daylight_through_a_10_nm_film_percent": 99, "absorption_of_a_small_sphere_in_water_um2_per_um3": {"400 to 700 nm": 0.66, "700 to 1350 nm": 5.5}, "mean_interband_ε2_from_800_to_2500_nm": 1.4}, "ground_state": {"method": "r²SCAN", "program": "dft", "energy_above_hull_meV_per_atom": 88, "magnetic_order": "ferromagnetic", "kind_of_order_is_decided_in_this_method": false}, "notes_on_the_results": {"notes": ["With the transitions between bands, the lowest plasmon lies at 1.27 eV, where the mean ε₁ rises through zero and ε₂, with the free electrons' part, is 0.57.", "The mean ε₂ of the transitions between bands is already over 1 at 0.3 eV, the lowest energy that is looked at, so no onset is given. But it falls under 1 higher up. Counting only energies below 5 eV, it stays there longest from 0.82 eV, and that stretch ends at 15.10 eV. It stays under 1 from the plasmon up to 15.10 eV, which is a clear window of 13.83 eV.", "Between 0.5 and 5 eV, a small sphere of it in water absorbs with its most prominent peak at 0.79 eV, where its cross-section for each volume is 60 μm² per μm³ and ε is −3.2 + 1.3i. The sphere's plasmon needs ε₁ near −3.5 and a small ε₂.", "The remaining notes are on the crystal's structure and ground state.", "The magnetic order is undecided, since the lowest states are too close to rank with confidence.", "The ground state's Fermi level lies less than 0.1 eV below a gap of about 7.9 eV, with 2 holes between them for every 22 atoms. The crystal's carriers and moments are those of holes in its anions' p bands. A functional without exact exchange spreads such holes too far, and so can a hybrid on the same symmetric structure. A real crystal would probably trap them, on single anions or in bonds between two, and not be a magnetic metal."]}, "run_times": {"this_property": ["r²SCAN single point with independent-particle optics (22 atoms, 432 k-points, 174 bands, k·p interpolation between the k-points, spin-polarised): 57 s on 16 vCPUs (Intel Xeon)."]}}